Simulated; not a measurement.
{"formula": "Y2PdGa", "space_group": "P4/mmm", "property": "relaxed structure and formation energy", "method": {"name": "r²SCAN", "program": "dft", "known_error": "On alloys and other crystals with few anions or none in our tests, it missed measured formation enthalpies by 0.05 eV per atom and volumes by 1.5% on average. Its competing phases and elements may have used any of our builds. Put on one zero, their energies agreed within 0.13 meV per atom in nine of ten, but about one magnetic run in fifty ended in another state."}, "notes": ["A learned potential took the relaxation's first steps, and DFT finished it. No distortion of lower symmetry was looked for, except any that an order of spins or orbitals brings, so the crystal may be unstable against one.", "The hull is built from a list of measured and predicted phases of these elements, in the same method. Most of those were relaxed by a learned potential and then loosely by DFT, which in a few left the potential's cell as it was.", "In our tests the cohesive energies of 22 transition metals missed by 0.4 eV per atom on average, and a compound carries its elements' errors in proportion.", "The states at the Fermi level are averaged over about 0.1 eV.", "The formation energy is relative to hcp Y (ferromagnetic in r²SCAN, unlike the real metal; the moments lower that metal by about 40 meV per Y atom), fcc Pd (ferromagnetic in r²SCAN, unlike the real metal; the moments lower that metal by about 10 meV per Pd atom) and α-Ga."], "caution": "Some of these results are doubtful; see the notes after them.", "values": {"formation_energy_eV_per_atom": -0.772, "energy_above_hull_meV_per_atom": 71, "cohesive_energy_eV_per_atom": 4.57, "band_gap_eV": 0.0, "states_at_fermi_level_per_eV_per_atom": 0.54, "unenhanced_sommerfeld_coefficient_mJ_per_K2_per_mol_of_atoms": 1.28, "density_g_per_cm3": 6.64, "volume_Å3_per_atom": 22.14, "magnetic_order": "none", "dimensions_of_bonding": 3, "is_polar": false, "nearest_neighbours_Å": {"Y–Pd": 3.03, "Y–Ga": 3.1}, "neighbours": {"Y": "4 Pd at 3.03 Å, 4 Ga at 3.10 Å and 6 Y (1 at 3.45, 4 at 3.53 and 1 at 3.67 Å)", "Pd": "8 Y at 3.03 Å and 4 Pd at 3.53 Å", "Ga": "8 Y at 3.10 Å"}, "shortest_distances_of_other_pairs_Å": {"Ga–Ga": 3.53, "Pd–Ga": 3.56}, "lowest_mixture_of_other_formulas": [{"formula": "YGa", "space_group": "Cmcm", "share_of_atoms": 0.5, "formation_energy_eV_per_atom": -0.764, "structure_is_from": "the Materials Project"}, {"formula": "YPd", "space_group": "Cmcm", "share_of_atoms": 0.5, "formation_energy_eV_per_atom": -0.921, "structure_is_from": "the Materials Project"}], "energy_above_that_mixture_meV_per_atom": 71}, "structure": {"cell": {"a": 3.526, "c": 7.124}, "sites": [["Y", "2g", 0, 0, 0.2423], ["Pd", "1c", 0.5, 0.5, 0], ["Ga", "1d", 0.5, 0.5, 0.5]], "relaxed_in": "r²SCAN", "before_relaxation": {"source": "a calculated one from the Alexandria database", "space_group": "P4/mmm", "cell": {"a": 3.524, "c": 7.217}, "sites": [["Y", "2g", 0, 0, 0.2426], ["Pd", "1c", 0.5, 0.5, 0], ["Ga", "1d", 0.5, 0.5, 0.5]]}}, "notes_on_the_results": {"notes": ["Another structure of this formula, one from Alexandria in space group P2_1/m, lies 25 meV per atom below the crystal. That structure has a formation energy of −0.797 eV per atom and 23.1 Å³ per atom, and is listed with 8 atoms in its primitive cell. On its own mesh of k-points, that structure's gap is zero in r²SCAN.", "No lower state came from starting with parallel spins."]}, "run_times": {"relaxation_and_ground_state": ["The learned potential PET-MAD, first guess at the structure, which DFT may not use (4 atoms): 10 s on 4 vCPUs (Intel Xeon).", "r²SCAN single point, 4 runs (4 atoms): from 7 s (384 k-points, light settings) to 11 s (384 k-points, spin-polarised, light settings) on 4 vCPUs (Intel Xeon), summing to 36 s.", "r²SCAN relaxation (4 atoms, 432 k-points, 8 steps): 20 s on 4 vCPUs (Intel Xeon).", "r²SCAN relaxation (4 atoms, 2,366 k-points, 5 steps): 7 s on 16 vCPUs (Intel Xeon).", "r²SCAN single point with band energies (4 atoms, 486 k-points, bands at 242 k-points): 9 s on 4 vCPUs (Intel Xeon).", "Together these used 6.9 vCPU-minutes."]}}